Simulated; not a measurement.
{"formula": "BaCeV2O8", "space_group": "P-3m1", "property": "refractive index and optical absorption", "method": {"name": "r²SCAN by independent particles, moved to HSE06's gap, without excitons, local fields, phonons or spin–orbit coupling", "program": "dft", "known_error": "In our tests on 54 crystals with direct gaps over 1.2 eV, it missed the refractive index measured below the gap by 3% on average, while Abbe numbers were about a quarter too high, and absorption near the edge was often only half the measured."}, "notes": ["r²SCAN misplaces the f levels of Ce, so the transitions from or to them are unreliable.", "The onsets share the error of HSE06's gap. In our three tests on gaps that end in an empty f level, HSE06 without spin–orbit coupling lay 0 to 1.1 eV above the measured optical gap.", "The remaining notes are on the crystal's structure and ground state.", "In our tests on thirteen oxides of pentavalent V, the gap in r²SCAN was from 13% narrower than the measured one to 30% wider, and more often wider."], "caution": "Some of these results are doubtful; see the notes after them.", "structure": {"cell": {"a": 5.722, "c": 7.555}, "sites": [["Ba", "1a", 0, 0, 0], ["Ce", "1b", 0, 0, 0.5], ["V", "2d", "1/3", "2/3", 0.2303], ["O", "2d", "1/3", "2/3", 0.0133], ["O", "6i", 0.1675, 0.8325, 0.3028]], "relaxed_in": "r²SCAN", "starting_structure": "a calculated one from the Alexandria database"}, "values": {"refractive_index_at_long_wavelengths": 1.93, "electronic_permittivity": 3.74, "refractive_index_at_589_nm": 2.0, "refractive_index_at_589_nm_by_polarisation": {"across c": 1.97, "along c": 2.05}, "birefringence_at_long_wavelengths": 0.082, "birefringence_at_589_nm": 0.08, "abbe_number": 19, "onset_of_direct_absorption_at_1_per_μm_eV": 3.84, "onset_above_band_gap_eV": 0.16, "onset_of_direct_absorption_at_10_per_μm_eV": 3.95, "direct_absorption_at_589_nm_per_μm": 0, "efficiency_of_an_ideal_solar_cell_0.5_μm_thick_by_direct_absorption_percent": 0.2}, "ground_state": {"method": "r²SCAN", "program": "dft", "energy_above_hull_meV_per_atom": 30, "magnetic_order": "none"}, "notes_on_the_results": {"notes": ["Every transition is moved up by 1.50 eV, which makes the least direct gap 3.69 eV, as in HSE06. That is also its band gap, to within 0.02 eV.", "The transition across r²SCAN's least direct gap, at Γ, is forbidden or nearly so: its Kane energy 2|p|²/m is under 0.01 eV. The first transition at that point whose mean Kane energy is 1 eV or more lies 1.90 eV higher.", "The polarisations' onsets lie close together: their spread, from where one reaches 1 per μm to where all do, is 0.07 eV.", "Up to 11 eV, the mean ε₂, smoothed by 0.1 eV, has peaks of 2.8 at 4.3 eV, 4.8 at 6.2 eV, 4.9 at 7.7 eV and 4.9 at 8.5 eV.", "Spin–orbit coupling, which is left out, narrows the band gap by 0.08 eV, and may move the onsets by as much."]}, "run_times": {"this_property": ["HSE06 single point with band energies (12 atoms, 48 k-points, bands at 4 k-points): 63 s on 16 vCPUs (Intel Xeon).", "r²SCAN single point with independent-particle optics (12 atoms, 100 k-points, 118 bands, k·p interpolation between the k-points): 71 s on 4 vCPUs (Intel Xeon).", "r²SCAN single point with independent-particle optics (12 atoms, 100 k-points, 1 k-point for the optics, 46 empty bands): 24 s on 4 vCPUs (Intel Xeon).", "Together these used 23 vCPU-minutes."]}}